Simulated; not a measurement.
{"formula": "YTi2Rh3", "space_group": "P4/mmm", "property": "plasma frequency and Fermi velocity", "method": {"name": "r²SCAN", "program": "The DFT code and BoltzTraP2 26.3.1", "known_error": "In our tests on 28 metals, its plasma frequencies missed the measured ones by 13% in the median and were mostly too high, most of all in the magnets Fe and FeSn, at 1.7 and 2.6 times the measured."}, "notes": ["BoltzTraP2 interpolated the bands from 3388 irreducible k-points. The sums over the Fermi surface are at 300 K, without spin–orbit coupling. The plasma frequency is Drude's, unscreened. All electrons are taken to have one mean free path λ, which isn't calculated. Correlations that make electrons heavier are left out."], "values": {"plasma_frequency_eV": 3.04, "rms_fermi_velocity_1e5_m_per_s": 3.02, "resistivity_times_mean_free_path_1e-16_ohm_m2": 18.5, "lowest_plasma_frequency_eV": 1.62, "highest_plasma_frequency_eV": 3.54, "resistivity_times_mean_free_path_along_best_axis_1e-16_ohm_m2": 14.1, "resistivity_times_mean_free_path_along_worst_axis_1e-16_ohm_m2": 50.5}, "structure": {"cell": {"a": 3.089, "c": 10.359}, "sites": [["Y", "1a", 0, 0, 0], ["Ti", "2g", 0, 0, 0.3438], ["Rh", "1d", 0.5, 0.5, 0.5], ["Rh", "2h", 0.5, 0.5, 0.2114]], "relaxed_in": "r²SCAN", "starting_structure": "a calculated one from the Alexandria database"}, "ground_state": {"method": "r²SCAN", "program": "dft", "energy_above_hull_meV_per_atom": 11, "magnetic_order": "none"}, "notes_on_the_results": {"notes": ["The plasma frequency is 3.54 eV in the ab plane and 1.62 along c, with a root mean square of 3.04. On their own k-mesh, these sums have 0.64 states per eV and atom at the Fermi level.", "The resistivity times λ is 14.1 × 10⁻¹⁶ Ω m² in the ab plane and 50.5 along c, with a harmonic mean of 18.5."]}, "run_times": {"this_property": ["r²SCAN single point with band energies, 6 runs (6 atoms, 486 k-points): from 10 s (bands at 84 k-points) to 26 s (bands at 320 k-points) on 4 vCPUs (AMD EPYC), summing to 2.0 min.", "r²SCAN single point with band energies, 5 runs (6 atoms, 486 k-points): from 5 s (bands at 480 k-points) to 17 s (bands at 1,265 k-points) on 16 vCPUs (AMD EPYC), summing to 59 s.", "BoltzTraP2, band interpolation and Boltzmann transport, 4 runs (6 atoms): from 5 s (8 bands, 84 irreducible k-points) to 13 s (7 bands, 1,265 irreducible k-points) on 4 vCPUs (AMD EPYC), summing to 30 s.", "BoltzTraP2, band interpolation and Boltzmann transport (6 atoms, 8 bands, 3,388 irreducible k-points): 59 s on 32 vCPUs (AMD EPYC).", "Together these used 57 vCPU-minutes."]}}